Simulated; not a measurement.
{"formula": "CaYCu4", "space_group": "Imm2", "property": "electric field gradients and quadrupole couplings", "method": {"name": "r²SCAN", "program": "dft", "known_error": "In our tests on 74 crystals, 83 quadrupole couplings of various elements lay typically 10% from the measured ones, and within 25% four times in five, though small ones can be far off."}, "notes": ["The gradients are for atoms at rest. Vzz is the tensor's principal value of largest size. A coupling is the size of eQVzz/h, for the isotope's tabulated quadrupole moment Q (Stone, IAEA, INDC(NDS)-0833, 2021). A site's number counts its element's sites in the structure's order."], "caution": "Some of these results are doubtful; see the notes after them.", "values": {"sites": {"Ca": {"Vzz_1e21_V_per_m2": -0.73, "asymmetry": 0.21, "isotope": "43Ca", "quadrupole_coupling_size_MHz": 0.717, "highest_NQR_line_MHz": 0.153}, "Y": {"Vzz_1e21_V_per_m2": -1.75, "asymmetry": 0.87}, "Cu1": {"Vzz_1e21_V_per_m2": 2.08, "asymmetry": 0.31, "Vzz_axis": "at 75° to its shortest bond (to Cu)", "isotope": "63Cu", "quadrupole_coupling_size_MHz": 11.0, "highest_NQR_line_MHz": 5.61}, "Cu2": {"Vzz_1e21_V_per_m2": 2.68, "asymmetry": 0.46, "Vzz_axis": "at 78° to its shortest bond (to Cu)", "isotope": "63Cu", "quadrupole_coupling_size_MHz": 14.3, "highest_NQR_line_MHz": 7.37}}}, "structure": {"cell": {"a": 4.255, "b": 6.962, "c": 7.258}, "sites": [["Ca", "2a", 0, 0, 0], ["Y", "2b", 0, 0.5, 0.0931], ["Cu", "4d", 0, 0.1871, 0.3851], ["Cu", "4d", 0, 0.3052, 0.7124]], "relaxed_in": "r²SCAN", "starting_structure": "a calculated one, made by putting other elements into a structure from the Materials Project or the Crystallography Open Database and relaxing it with the learned potential PET-OMat"}, "ground_state": {"method": "r²SCAN", "program": "dft", "energy_above_hull_meV_per_atom": 22, "magnetic_order": "none"}, "notes_on_the_results": {"notes": ["By Löwdin's projections, Cu1's d orbitals hold 9.76 electrons, and dxy + dx²−y² − (dxz + dyz)/2 − dz² is +0.01, with z along the axis of Vzz; Cu2's d orbitals hold 9.77 electrons, and dxy + dx²−y² − (dxz + dyz)/2 − dz² is −0.01, with z along the axis of Vzz. These counts move charge from anions to cations, so they compare only between sites with like neighbours, and to about 0.03 electron. A positive imbalance makes Vzz more positive, but uneven p orbitals, which aren't counted, often outweigh it.", "At Ca and Y, a coarser mesh of k-points may change the gradient by up to a quarter, or by 0.04 × 10²¹ V/m² where it is small.", "Where the asymmetry is near 1, Vzz's sign and axis say little."]}, "run_times": {"this_property": ["r²SCAN single point with electric field gradients, 2 runs (6 atoms): 22 s (2,048 k-points) and 40 s (4,000 k-points) on 16 vCPUs (AMD EPYC).", "r²SCAN single point (6 atoms, 864 k-points): 46 s on 4 vCPUs (AMD EPYC).", "Together these used 20 vCPU-minutes."]}}